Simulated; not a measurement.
{"formula": "AgInS2", "space_group": "R-3m", "property": "refractive index and optical absorption", "method": {"name": "r²SCAN by independent particles, moved to HSE06's gap, without excitons, local fields, phonons or spin–orbit coupling", "program": "dft", "known_error": "In our tests on 54 crystals with direct gaps over 1.2 eV, it missed the refractive index measured below the gap by 3% on average, while Abbe numbers were about a quarter too high, and absorption near the edge was often only half the measured."}, "notes": ["The onsets share the error of HSE06's gap. In our tests on 80 compounds of Cu or Ag, HSE06 missed the measured gap by 0.35 eV on average, and was usually too narrow.", "The remaining notes are on the crystal's structure and ground state.", "A crystal with this formula and space group has been made, but this one began from another, predicted structure, and needn't have the same arrangement of atoms.", "r²SCAN puts Cu's and Ag's filled d levels too high, so such a compound's gap is typically 0.6 to 1.1 eV too narrow, and can close."], "structure": {"cell": {"a": 3.852, "c": 22.443}, "sites": [["Ag", "3a", 0, 0, 0], ["In", "3b", 0, 0, 0.5], ["S", "6c", 0, 0, 0.1046]], "relaxed_in": "r²SCAN", "starting_structure": "a calculated one from the Alexandria database"}, "values": {"refractive_index_at_long_wavelengths": 2.47, "electronic_permittivity": 6.12, "refractive_index_at_589_nm": 2.65, "refractive_index_at_589_nm_by_polarisation": {"across c": 2.59, "along c": 2.77}, "birefringence_at_long_wavelengths": 0.179, "birefringence_at_589_nm": 0.175, "abbe_number": null, "onset_of_direct_absorption_at_1_per_μm_eV": 2.85, "onset_above_band_gap_eV": 0.91, "onset_of_direct_absorption_at_10_per_μm_eV": 3.38, "direct_absorption_at_589_nm_per_μm": 0, "efficiency_of_an_ideal_solar_cell_0.5_μm_thick_by_direct_absorption_percent": 7.7}, "measured": ["Measured on AgInS2 (chalcopyrite, I-42d): refractive index 2.5."], "ground_state": {"method": "r²SCAN", "program": "dft", "energy_above_hull_meV_per_atom": 43, "magnetic_order": "none"}, "notes_on_the_results": {"notes": ["Every transition is moved up by 0.53 eV, which makes the least direct gap 2.11 eV, as in HSE06. The band gap in HSE06 is 1.94 eV, and without phonons nothing is absorbed between the two.", "The transition across r²SCAN's least direct gap, at Γ, is forbidden or nearly so: its Kane energy 2|p|²/m is under 0.01 eV. The first transition at that point whose mean Kane energy is 1 eV or more lies 0.76 eV higher.", "Direct absorption that is under 1 per μm, but can still matter in a thick piece, begins at the least direct gap of 2.11 eV.", "Some polarisation reaches 1 per μm at 2.74 eV, and at 3.31 eV all of them do, a spread of 0.58 eV. By axis, it is first reached at 2.74 eV across c and 3.31 eV along c.", "Up to 9 eV, the mean ε₂, smoothed, has peaks of 9.7 at 5.2 eV, 8.8 at 6.3 eV and 6.6 at 7.7 eV.", "The mean index rises by 0.1594 from 656 to 486 nm, for an Abbe number of 10.4, which doesn't count, since the crystal absorbs at or near those wavelengths.", "Sunlight (AM1.5G) offers 15.9 mA/cm² above the band gap of 1.94 eV, of which a film 500 nm thick on a mirror, with no reflection at its front, absorbs 5.2 by direct transitions. With only the radiative loss of a perfect absorber with that gap, a film's efficiency would be 7.7%.", "The remaining notes are on the crystal's structure and ground state.", "The crystal lies 43 meV per atom above another structure of this formula, a measured one (COD 1509402) in space group I-42d."]}, "run_times": {"this_property": ["HSE06 single point with band energies (4 atoms, 196 k-points, bands at 4 k-points): 20 s on 16 vCPUs (AMD EPYC).", "r²SCAN single point with independent-particle optics, 2 runs (4 atoms, 242 k-points): 6 s (1 k-point for the optics, 8 empty bands) and 83 s (19 empty bands) on 4 vCPUs (AMD EPYC).", "Together these used 11 vCPU-minutes."]}}